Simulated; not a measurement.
{"formula": "Nb2FeIn", "space_group": "P4/mmm", "property": "orbital make-up of the electronic states", "method": {"name": "r²SCAN, with Löwdin's projections of the states", "program": "our DFT code", "known_error": "In our tests on 61 crystals, our DFT code and VASP agreed within 0.05 eV on a centre and 1 point on a share nine times in ten, but another choice of orbitals often changes a share by 10 to 60% of itself, and typically moves a centre by 0.1 eV, or by 0.3 for an early metal's d and 0.7 for a metal's p."}, "notes": ["Our DFT code projects the states on free atoms' orbitals, made orthogonal by Löwdin's method, and our own script averages over energy, so counts and shares are approximate.", "A shell's centre is the mean energy of the middle 80% of its filled states, over all its element's atoms, and its marks are the means around their 10% and 90% points. Its count includes its share of the bonds, so a formally empty shell has one too.", "Energies are from the Fermi level, and states are counted down to −12 eV, or −17 for Nb 4d, In 5s and In 5p. A shell may have gaps between its marks, so its centre is a mean and needn't be a level. Weight in a distant band can pull a mark far out, and the centre too.", "Densities of states are of both spins, and are converged to about 5%, except beside narrow peaks and in dips. Those at the Fermi level are averaged over about 0.1 eV, so beside a steep edge they take in its tail.", "The rest of the states lies in shells that aren't named, such as most elements' outer s, or in no orbital, as between the atoms. Most metals' empty p shells aren't projected on, so their neighbours' counts and shares take in part of that weight.", "These states are calculated without spin–orbit coupling, which would split In 5p.", "The remaining notes are on the crystal's structure and ground state.", "r²SCAN puts the magnetic metals Cr, Fe and Co too low in energy beside many of their compounds, so one that has been made can seem unstable, most of all where that element is among its competing phases.", "r²SCAN can give a metal moments that are too large, or that the real one lacks, and can choose the wrong order."], "caution": "The crystal's structure or ground state is in some doubt; see the notes after the results.", "structure": {"cell": {"a": 2.96, "c": 7.802}, "sites": [["Nb", "2g", 0, 0, 0.2061], ["Fe", "1c", 0.5, 0.5, 0], ["In", "1d", 0.5, 0.5, 0.5]], "relaxed_in": "r²SCAN", "starting_structure": "a calculated one from the Alexandria database"}, "values": {"filled_shells": {"Nb 4d": {"electrons_per_atom": 4.3, "centre_eV": -2.08, "lower_mark_eV": -4.3, "upper_mark_eV": -0.5}, "Fe 3d": {"electrons_per_atom": 6.7, "centre_eV": -2.12, "lower_mark_eV": -3.7, "upper_mark_eV": -0.6}, "In 5s": {"electrons_per_atom": 1.0, "centre_eV": -6.33, "lower_mark_eV": -9.0, "upper_mark_eV": -2.4}, "In 5p": {"electrons_per_atom": 2.3, "centre_eV": -3.15, "lower_mark_eV": -7.2, "upper_mark_eV": -0.7}}, "states_at_the_fermi_level_per_eV_per_atom": 0.45, "mean_states_per_eV_per_atom_in_ranges_from_the_fermi_level": {"−1.5 to 0 eV": 1.07, "−0.3 to 0 eV": 0.59, "0 to 0.3 eV": 0.4, "0 to 1.5 eV": 0.66}, "shares_at_the_fermi_level_percent": {"Nb 4d": 65, "Fe 3d": 20, "In 5p": 7, "In 5s": 1, "the rest": 7}, "states_at_the_fermi_level_per_eV_per_atom_of_its_element": {"Nb 4d": 0.58, "Fe 3d": 0.35, "In 5s": 0.018, "In 5p": 0.13}}, "ground_state": {"method": "r²SCAN", "program": "our DFT code", "energy_above_hull_meV_per_atom": 71, "magnetic_order": "antiferromagnetic"}, "notes_on_the_results": {"notes": ["Within 1.5 eV of the Fermi level the density of states, per eV and atom and averaged over about 0.1 eV, is highest (1.58) at −0.70 eV. Within 1.5 eV of the Fermi level it is lowest (0.39) at +0.15 eV.", "The remaining notes are on the crystal's structure and ground state.", "In its magnetic order, a distortion strains the crystal by up to 0.7%, which is averaged out in the structure that is given."]}, "run_times": {"this_property": ["Our DFT code, r²SCAN single point with density of states (8 atoms, 360 k-points, 2,178-point k-mesh for the density of states, spin-polarised): 36 s on 16 vCPUs (AMD EPYC)."]}}